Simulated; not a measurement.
{"series": "on β-Si₃N₄(0001) with 6.0 NH₂ and 6.0 NH per nm²: a precursor of Si binds at N–H and loses NMe₂ as HNMe₂", "what_changes": "the rest of the precursor", "about": "These values are gathered from the members' own records, and the series may have further members that aren't given here. A pair of members is compared in the methods that have both. The methods disagree on it if two put it in opposite orders, each by more than any stated margin, and it's otherwise too close to tell if one is within that margin. Signs are counted likewise. A percentage is null where the mean size is within the margin. Agreement between methods doesn't show that they're right.", "quantities": [{"quantity": "the barrier from the lowest earlier minimum on the surface to the saddle, in eV", "methods_and_checks": ["Plane-wave PAW DFT on slabs in VASP 6.6.1, with no zero-point terms. A learned potential proposed the structures, r²SCAN+rVV10 converged them, and any other method is a single point on those. This sort of step missed our check against measurements. Against 4 measured apparent activation energies, of silanes with silica's OH and of water with Al–CH₃, with zero-point terms added, r²SCAN+rVV10 was off by 0.27 eV on average (31% of their mean size), and too low in 2. On the same structures the error was 0.26 eV (30%) in HSE06-D3(BJ), 0.28 eV (33%) in rev-vdW-DF2, 0.48 eV (56%) in RPBE. Of 5 differences over 0.3 eV between those cases, r²SCAN+rVV10 had the right sign in 3, and was off by 0.45 eV (55%) on average. One reference was measured in supercritical CO₂, and one is our slope through two measured rates. No barrier of a metal precursor, or on a nitride, was checked. As a rough test of energies, one molecule's ligand exchanges in r²SCAN+rVV10 released this share of a whole cycle's measured heat, which includes the film's condensation: 72% for Al₂O₃. These checks, and any counts of repeated searches, are from calculations in our DFT code, another code. On our DFT code's structures for 81 cases, VASP's barriers and energies differed from that code's by a mean 0.016 eV in r²SCAN+rVV10 (1.4% of their mean size), by 0.009 eV or less in HSE06-D3(BJ) and RPBE (under 1%), and by 0.031 eV in rev-vdW-DF2 (3%). In the 38 quickest of 64 cases that were repeated whole, r²SCAN+rVV10's values differed by a median 0.013 eV (1%). But three of those searches ended with another path or site, and had values up to fourfold, or 1.5 eV, apart. RPBE has no dispersion term, so can put a state that dispersion binds, as it does a large adsorbed molecule, far too high. The methods' agreement is therefore also counted without it. A value “on a cluster” is a hybrid's on the slab, corrected to the named method on a cluster that is cut from it, and so isn't independent of that hybrid's."], "members": [{"member": "SiH₂(NMe₂)₂", "note": "Its own record lists a doubt.", "r²SCAN+rVV10": 1.15, "CCSD(T) on a cluster": 1.28, "HSE06-D3(BJ)": 1.13, "rev-vdW-DF2": 1.08, "RPBE": 1.39, "ωB97M-V on a cluster": 1.32}, {"member": "SiH₃(NMe₂)", "r²SCAN+rVV10": 1.13, "CCSD(T) on a cluster": 1.25, "HSE06-D3(BJ)": 1.1, "rev-vdW-DF2": 1.08, "RPBE": 1.47, "ωB97M-V on a cluster": 1.25}], "agreement": {"margin": 0.03, "all methods but CCSD(T) on a cluster and RPBE and ωB97M-V on a cluster": {"on_each_member's_sign": {"agree": 2, "disagree": 0}, "on_each_pair's_order": {"agree": 0, "disagree": 0, "too_close_to_tell": 1}}, "all methods": {"on_each_member's_sign": {"agree": 2, "disagree": 0}, "on_each_pair's_order": {"agree": 0, "disagree": 1}}, "HSE06-D3(BJ) against r²SCAN+rVV10": {"on_each_member's_sign": {"agree": 2, "disagree": 0}, "on_each_pair's_order": {"agree": 0, "disagree": 0, "too_close_to_tell": 1}, "mean_difference": -0.025, "mean_absolute_difference_as_percent_of_the_mean_size": 2.2, "mean_absolute_difference_in_changes_between_members_as_percent_of_their_mean_size": null}, "rev-vdW-DF2 against r²SCAN+rVV10": {"on_each_member's_sign": {"agree": 2, "disagree": 0}, "on_each_pair's_order": {"agree": 0, "disagree": 0, "too_close_to_tell": 1}, "mean_difference": -0.06, "mean_absolute_difference_as_percent_of_the_mean_size": 5.3, "mean_absolute_difference_in_changes_between_members_as_percent_of_their_mean_size": null}, "CCSD(T) on a cluster against r²SCAN+rVV10": {"on_each_member's_sign": {"agree": 2, "disagree": 0}, "on_each_pair's_order": {"agree": 0, "disagree": 0, "too_close_to_tell": 1}, "mean_difference": 0.125, "mean_absolute_difference_as_percent_of_the_mean_size": 11.0, "mean_absolute_difference_in_changes_between_members_as_percent_of_their_mean_size": null}, "RPBE against r²SCAN+rVV10": {"on_each_member's_sign": {"agree": 2, "disagree": 0}, "on_each_pair's_order": {"agree": 0, "disagree": 0, "too_close_to_tell": 1}, "mean_difference": 0.29, "mean_absolute_difference_as_percent_of_the_mean_size": 25.4, "mean_absolute_difference_in_changes_between_members_as_percent_of_their_mean_size": null}, "ωB97M-V on a cluster against r²SCAN+rVV10": {"on_each_member's_sign": {"agree": 2, "disagree": 0}, "on_each_pair's_order": {"agree": 0, "disagree": 0, "too_close_to_tell": 1}, "mean_difference": 0.145, "mean_absolute_difference_as_percent_of_the_mean_size": 12.7, "mean_absolute_difference_in_changes_between_members_as_percent_of_their_mean_size": null}}}, {"quantity": "the largest rise on the whole way from the reactants to the products, any desorption included, in eV", "methods_and_checks": ["Plane-wave PAW DFT on slabs in VASP 6.6.1, with no zero-point terms. A learned potential proposed the structures, r²SCAN+rVV10 converged them, and any other method is a single point on those. This sort of step missed our check against measurements. Against 4 measured apparent activation energies, of silanes with silica's OH and of water with Al–CH₃, with zero-point terms added, r²SCAN+rVV10 was off by 0.27 eV on average (31% of their mean size), and too low in 2. On the same structures the error was 0.26 eV (30%) in HSE06-D3(BJ), 0.28 eV (33%) in rev-vdW-DF2, 0.48 eV (56%) in RPBE. Of 5 differences over 0.3 eV between those cases, r²SCAN+rVV10 had the right sign in 3, and was off by 0.45 eV (55%) on average. One reference was measured in supercritical CO₂, and one is our slope through two measured rates. No barrier of a metal precursor, or on a nitride, was checked. As a rough test of energies, one molecule's ligand exchanges in r²SCAN+rVV10 released this share of a whole cycle's measured heat, which includes the film's condensation: 72% for Al₂O₃. These checks, and any counts of repeated searches, are from calculations in our DFT code, another code. On our DFT code's structures for 81 cases, VASP's barriers and energies differed from that code's by a mean 0.016 eV in r²SCAN+rVV10 (1.4% of their mean size), by 0.009 eV or less in HSE06-D3(BJ) and RPBE (under 1%), and by 0.031 eV in rev-vdW-DF2 (3%). In the 38 quickest of 64 cases that were repeated whole, r²SCAN+rVV10's values differed by a median 0.013 eV (1%). But three of those searches ended with another path or site, and had values up to fourfold, or 1.5 eV, apart. RPBE has no dispersion term, so can put a state that dispersion binds, as it does a large adsorbed molecule, far too high. The methods' agreement is therefore also counted without it. A value “on a cluster” is a hybrid's on the slab, corrected to the named method on a cluster that is cut from it, and so isn't independent of that hybrid's."], "members": [{"member": "SiH₂(NMe₂)₂", "note": "Its own record lists a doubt.", "r²SCAN+rVV10": 1.15, "CCSD(T) on a cluster": 1.28, "HSE06-D3(BJ)": 1.13, "rev-vdW-DF2": 1.08, "RPBE": 1.85, "ωB97M-V on a cluster": 1.32}, {"member": "SiH₃(NMe₂)", "r²SCAN+rVV10": 1.13, "CCSD(T) on a cluster": 1.25, "HSE06-D3(BJ)": 1.1, "rev-vdW-DF2": 1.08, "RPBE": 1.63, "ωB97M-V on a cluster": 1.25}], "agreement": {"margin": 0.03, "all methods but CCSD(T) on a cluster and RPBE and ωB97M-V on a cluster": {"on_each_member's_sign": {"agree": 2, "disagree": 0}, "on_each_pair's_order": {"agree": 0, "disagree": 0, "too_close_to_tell": 1}}, "all methods": {"on_each_member's_sign": {"agree": 2, "disagree": 0}, "on_each_pair's_order": {"agree": 0, "disagree": 0, "too_close_to_tell": 1}}, "HSE06-D3(BJ) against r²SCAN+rVV10": {"on_each_member's_sign": {"agree": 2, "disagree": 0}, "on_each_pair's_order": {"agree": 0, "disagree": 0, "too_close_to_tell": 1}, "mean_difference": -0.025, "mean_absolute_difference_as_percent_of_the_mean_size": 2.2, "mean_absolute_difference_in_changes_between_members_as_percent_of_their_mean_size": null}, "rev-vdW-DF2 against r²SCAN+rVV10": {"on_each_member's_sign": {"agree": 2, "disagree": 0}, "on_each_pair's_order": {"agree": 0, "disagree": 0, "too_close_to_tell": 1}, "mean_difference": -0.06, "mean_absolute_difference_as_percent_of_the_mean_size": 5.3, "mean_absolute_difference_in_changes_between_members_as_percent_of_their_mean_size": null}, "CCSD(T) on a cluster against r²SCAN+rVV10": {"on_each_member's_sign": {"agree": 2, "disagree": 0}, "on_each_pair's_order": {"agree": 0, "disagree": 0, "too_close_to_tell": 1}, "mean_difference": 0.125, "mean_absolute_difference_as_percent_of_the_mean_size": 11.0, "mean_absolute_difference_in_changes_between_members_as_percent_of_their_mean_size": null}, "RPBE against r²SCAN+rVV10": {"on_each_member's_sign": {"agree": 2, "disagree": 0}, "on_each_pair's_order": {"agree": 0, "disagree": 0, "too_close_to_tell": 1}, "mean_difference": 0.6, "mean_absolute_difference_as_percent_of_the_mean_size": 52.6, "mean_absolute_difference_in_changes_between_members_as_percent_of_their_mean_size": null}, "ωB97M-V on a cluster against r²SCAN+rVV10": {"on_each_member's_sign": {"agree": 2, "disagree": 0}, "on_each_pair's_order": {"agree": 0, "disagree": 0, "too_close_to_tell": 1}, "mean_difference": 0.145, "mean_absolute_difference_as_percent_of_the_mean_size": 12.7, "mean_absolute_difference_in_changes_between_members_as_percent_of_their_mean_size": null}}}, {"quantity": "the saddle's energy from the gas, in eV", "methods_and_checks": ["Plane-wave PAW DFT on slabs in VASP 6.6.1, with no zero-point terms. A learned potential proposed the structures, r²SCAN+rVV10 converged them, and any other method is a single point on those. This sort of step missed our check against measurements. Against 4 measured apparent activation energies, of silanes with silica's OH and of water with Al–CH₃, with zero-point terms added, r²SCAN+rVV10 was off by 0.27 eV on average (31% of their mean size), and too low in 2. On the same structures the error was 0.26 eV (30%) in HSE06-D3(BJ), 0.28 eV (33%) in rev-vdW-DF2, 0.48 eV (56%) in RPBE. Of 5 differences over 0.3 eV between those cases, r²SCAN+rVV10 had the right sign in 3, and was off by 0.45 eV (55%) on average. One reference was measured in supercritical CO₂, and one is our slope through two measured rates. No barrier of a metal precursor, or on a nitride, was checked. As a rough test of energies, one molecule's ligand exchanges in r²SCAN+rVV10 released this share of a whole cycle's measured heat, which includes the film's condensation: 72% for Al₂O₃. These checks, and any counts of repeated searches, are from calculations in our DFT code, another code. On our DFT code's structures for 81 cases, VASP's barriers and energies differed from that code's by a mean 0.016 eV in r²SCAN+rVV10 (1.4% of their mean size), by 0.009 eV or less in HSE06-D3(BJ) and RPBE (under 1%), and by 0.031 eV in rev-vdW-DF2 (3%). In the 38 quickest of 64 cases that were repeated whole, r²SCAN+rVV10's values differed by a median 0.013 eV (1%). But three of those searches ended with another path or site, and had values up to fourfold, or 1.5 eV, apart. RPBE has no dispersion term, so can put a state that dispersion binds, as it does a large adsorbed molecule, far too high. The methods' agreement is therefore also counted without it. A value “on a cluster” is a hybrid's on the slab, corrected to the named method on a cluster that is cut from it, and so isn't independent of that hybrid's."], "members": [{"member": "SiH₂(NMe₂)₂", "note": "Its own record lists a doubt.", "r²SCAN+rVV10": 0.6, "CCSD(T) on a cluster": 0.7, "HSE06-D3(BJ)": 0.53, "rev-vdW-DF2": 0.61, "RPBE": 1.85, "ωB97M-V on a cluster": 0.73}, {"member": "SiH₃(NMe₂)", "r²SCAN+rVV10": 0.74, "CCSD(T) on a cluster": 0.83, "HSE06-D3(BJ)": 0.67, "rev-vdW-DF2": 0.73, "RPBE": 1.63, "ωB97M-V on a cluster": 0.83}], "agreement": {"margin": 0.03, "all methods but CCSD(T) on a cluster and RPBE and ωB97M-V on a cluster": {"on_each_member's_sign": {"agree": 2, "disagree": 0}, "on_each_pair's_order": {"agree": 1, "disagree": 0}}, "all methods": {"on_each_member's_sign": {"agree": 2, "disagree": 0}, "on_each_pair's_order": {"agree": 0, "disagree": 1}}, "HSE06-D3(BJ) against r²SCAN+rVV10": {"on_each_member's_sign": {"agree": 2, "disagree": 0}, "on_each_pair's_order": {"agree": 1, "disagree": 0}, "mean_difference": -0.07, "mean_absolute_difference_as_percent_of_the_mean_size": 10.4, "mean_absolute_difference_in_changes_between_members_as_percent_of_their_mean_size": 0.0}, "rev-vdW-DF2 against r²SCAN+rVV10": {"on_each_member's_sign": {"agree": 2, "disagree": 0}, "on_each_pair's_order": {"agree": 1, "disagree": 0}, "mean_difference": 0.0, "mean_absolute_difference_as_percent_of_the_mean_size": 1.5, "mean_absolute_difference_in_changes_between_members_as_percent_of_their_mean_size": 14.3}, "CCSD(T) on a cluster against r²SCAN+rVV10": {"on_each_member's_sign": {"agree": 2, "disagree": 0}, "on_each_pair's_order": {"agree": 1, "disagree": 0}, "mean_difference": 0.095, "mean_absolute_difference_as_percent_of_the_mean_size": 14.2, "mean_absolute_difference_in_changes_between_members_as_percent_of_their_mean_size": 7.1}, "RPBE against r²SCAN+rVV10": {"on_each_member's_sign": {"agree": 2, "disagree": 0}, "on_each_pair's_order": {"agree": 0, "disagree": 1}, "mean_difference": 1.07, "mean_absolute_difference_as_percent_of_the_mean_size": 159.7, "mean_absolute_difference_in_changes_between_members_as_percent_of_their_mean_size": 257.1}, "ωB97M-V on a cluster against r²SCAN+rVV10": {"on_each_member's_sign": {"agree": 2, "disagree": 0}, "on_each_pair's_order": {"agree": 1, "disagree": 0}, "mean_difference": 0.11, "mean_absolute_difference_as_percent_of_the_mean_size": 16.4, "mean_absolute_difference_in_changes_between_members_as_percent_of_their_mean_size": 28.6}}}, {"quantity": "the adsorption energy, in eV", "methods_and_checks": ["Plane-wave PAW DFT on slabs in VASP 6.6.1, with no zero-point terms. A learned potential proposed the structures, r²SCAN+rVV10 converged them, and any other method is a single point on those. This sort of step missed our check against measurements. Against 4 measured apparent activation energies, of silanes with silica's OH and of water with Al–CH₃, with zero-point terms added, r²SCAN+rVV10 was off by 0.27 eV on average (31% of their mean size), and too low in 2. On the same structures the error was 0.26 eV (30%) in HSE06-D3(BJ), 0.28 eV (33%) in rev-vdW-DF2, 0.48 eV (56%) in RPBE. Of 5 differences over 0.3 eV between those cases, r²SCAN+rVV10 had the right sign in 3, and was off by 0.45 eV (55%) on average. One reference was measured in supercritical CO₂, and one is our slope through two measured rates. No barrier of a metal precursor, or on a nitride, was checked. As a rough test of energies, one molecule's ligand exchanges in r²SCAN+rVV10 released this share of a whole cycle's measured heat, which includes the film's condensation: 72% for Al₂O₃. These checks, and any counts of repeated searches, are from calculations in our DFT code, another code. On our DFT code's structures for 81 cases, VASP's barriers and energies differed from that code's by a mean 0.016 eV in r²SCAN+rVV10 (1.4% of their mean size), by 0.009 eV or less in HSE06-D3(BJ) and RPBE (under 1%), and by 0.031 eV in rev-vdW-DF2 (3%). In the 38 quickest of 64 cases that were repeated whole, r²SCAN+rVV10's values differed by a median 0.013 eV (1%). But three of those searches ended with another path or site, and had values up to fourfold, or 1.5 eV, apart. RPBE has no dispersion term, so can put a state that dispersion binds, as it does a large adsorbed molecule, far too high. The methods' agreement is therefore also counted without it. A value “on a cluster” is a hybrid's on the slab, corrected to the named method on a cluster that is cut from it, and so isn't independent of that hybrid's."], "members": [{"member": "SiH₂(NMe₂)₂", "note": "Its own record lists a doubt.", "r²SCAN+rVV10": -0.56, "CCSD(T) on a cluster": -0.58, "HSE06-D3(BJ)": -0.59, "rev-vdW-DF2": -0.48, "RPBE": 0.46, "ωB97M-V on a cluster": -0.59}, {"member": "SiH₃(NMe₂)", "r²SCAN+rVV10": -0.39, "CCSD(T) on a cluster": -0.42, "HSE06-D3(BJ)": -0.43, "rev-vdW-DF2": -0.35, "RPBE": 0.16, "ωB97M-V on a cluster": -0.42}], "agreement": {"margin": 0.03, "all methods but CCSD(T) on a cluster and RPBE and ωB97M-V on a cluster": {"on_each_member's_sign": {"agree": 2, "disagree": 0}, "on_each_pair's_order": {"agree": 1, "disagree": 0}}, "all methods": {"on_each_member's_sign": {"agree": 0, "disagree": 2}, "on_each_pair's_order": {"agree": 0, "disagree": 1}}, "HSE06-D3(BJ) against r²SCAN+rVV10": {"on_each_member's_sign": {"agree": 2, "disagree": 0}, "on_each_pair's_order": {"agree": 1, "disagree": 0}, "mean_difference": -0.035, "mean_absolute_difference_as_percent_of_the_mean_size": 7.4, "mean_absolute_difference_in_changes_between_members_as_percent_of_their_mean_size": 5.9}, "rev-vdW-DF2 against r²SCAN+rVV10": {"on_each_member's_sign": {"agree": 2, "disagree": 0}, "on_each_pair's_order": {"agree": 1, "disagree": 0}, "mean_difference": 0.06, "mean_absolute_difference_as_percent_of_the_mean_size": 12.6, "mean_absolute_difference_in_changes_between_members_as_percent_of_their_mean_size": 23.5}, "CCSD(T) on a cluster against r²SCAN+rVV10": {"on_each_member's_sign": {"agree": 2, "disagree": 0}, "on_each_pair's_order": {"agree": 1, "disagree": 0}, "mean_difference": -0.025, "mean_absolute_difference_as_percent_of_the_mean_size": 5.3, "mean_absolute_difference_in_changes_between_members_as_percent_of_their_mean_size": 5.9}, "RPBE against r²SCAN+rVV10": {"on_each_member's_sign": {"agree": 0, "disagree": 2}, "on_each_pair's_order": {"agree": 0, "disagree": 1}, "mean_difference": 0.785, "mean_absolute_difference_as_percent_of_the_mean_size": 165.3, "mean_absolute_difference_in_changes_between_members_as_percent_of_their_mean_size": 276.5}, "ωB97M-V on a cluster against r²SCAN+rVV10": {"on_each_member's_sign": {"agree": 2, "disagree": 0}, "on_each_pair's_order": {"agree": 1, "disagree": 0}, "mean_difference": -0.03, "mean_absolute_difference_as_percent_of_the_mean_size": 6.3, "mean_absolute_difference_in_changes_between_members_as_percent_of_their_mean_size": 0.0}}}, {"quantity": "the reaction energy, in eV", "methods_and_checks": ["Plane-wave PAW DFT on slabs in VASP 6.6.1, with no zero-point terms. A learned potential proposed the structures, r²SCAN+rVV10 converged them, and any other method is a single point on those. This sort of step missed our check against measurements. Against 4 measured apparent activation energies, of silanes with silica's OH and of water with Al–CH₃, with zero-point terms added, r²SCAN+rVV10 was off by 0.27 eV on average (31% of their mean size), and too low in 2. On the same structures the error was 0.26 eV (30%) in HSE06-D3(BJ), 0.28 eV (33%) in rev-vdW-DF2, 0.48 eV (56%) in RPBE. Of 5 differences over 0.3 eV between those cases, r²SCAN+rVV10 had the right sign in 3, and was off by 0.45 eV (55%) on average. One reference was measured in supercritical CO₂, and one is our slope through two measured rates. No barrier of a metal precursor, or on a nitride, was checked. As a rough test of energies, one molecule's ligand exchanges in r²SCAN+rVV10 released this share of a whole cycle's measured heat, which includes the film's condensation: 72% for Al₂O₃. These checks, and any counts of repeated searches, are from calculations in our DFT code, another code. On our DFT code's structures for 81 cases, VASP's barriers and energies differed from that code's by a mean 0.016 eV in r²SCAN+rVV10 (1.4% of their mean size), by 0.009 eV or less in HSE06-D3(BJ) and RPBE (under 1%), and by 0.031 eV in rev-vdW-DF2 (3%). In the 38 quickest of 64 cases that were repeated whole, r²SCAN+rVV10's values differed by a median 0.013 eV (1%). But three of those searches ended with another path or site, and had values up to fourfold, or 1.5 eV, apart. RPBE has no dispersion term, so can put a state that dispersion binds, as it does a large adsorbed molecule, far too high. The methods' agreement is therefore also counted without it. A value “on a cluster” is a hybrid's on the slab, corrected to the named method on a cluster that is cut from it, and so isn't independent of that hybrid's."], "members": [{"member": "SiH₂(NMe₂)₂", "note": "Its own record lists a doubt.", "r²SCAN+rVV10": -0.43, "HSE06-D3(BJ)": -0.52, "rev-vdW-DF2": -0.38, "RPBE": 0.06}, {"member": "SiH₃(NMe₂)", "r²SCAN+rVV10": -0.32, "CCSD(T) on a cluster": -0.42, "HSE06-D3(BJ)": -0.42, "rev-vdW-DF2": -0.29, "RPBE": -0.1, "ωB97M-V on a cluster": -0.41}], "agreement": {"margin": 0.03, "all methods but RPBE and CCSD(T) on a cluster and ωB97M-V on a cluster": {"on_each_member's_sign": {"agree": 2, "disagree": 0}, "on_each_pair's_order": {"agree": 1, "disagree": 0}}, "all methods": {"on_each_member's_sign": {"agree": 1, "disagree": 1}, "on_each_pair's_order": {"agree": 0, "disagree": 1}}, "HSE06-D3(BJ) against r²SCAN+rVV10": {"on_each_member's_sign": {"agree": 2, "disagree": 0}, "on_each_pair's_order": {"agree": 1, "disagree": 0}, "mean_difference": -0.095, "mean_absolute_difference_as_percent_of_the_mean_size": 25.3, "mean_absolute_difference_in_changes_between_members_as_percent_of_their_mean_size": 9.1}, "rev-vdW-DF2 against r²SCAN+rVV10": {"on_each_member's_sign": {"agree": 2, "disagree": 0}, "on_each_pair's_order": {"agree": 1, "disagree": 0}, "mean_difference": 0.04, "mean_absolute_difference_as_percent_of_the_mean_size": 10.7, "mean_absolute_difference_in_changes_between_members_as_percent_of_their_mean_size": 18.2}, "RPBE against r²SCAN+rVV10": {"on_each_member's_sign": {"agree": 1, "disagree": 1}, "on_each_pair's_order": {"agree": 0, "disagree": 1}, "mean_difference": 0.355, "mean_absolute_difference_as_percent_of_the_mean_size": 94.7, "mean_absolute_difference_in_changes_between_members_as_percent_of_their_mean_size": 245.5}}}]}